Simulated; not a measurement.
{"formula": "Zr4InAsN2", "space_group": "P-6m2", "property": "electric field gradients and quadrupole couplings", "method": {"name": "r²SCAN", "program": "dft", "known_error": "In our tests on 74 crystals, 83 quadrupole couplings of various elements lay typically 10% from the measured ones, and within 25% four times in five, though small ones can be far off."}, "notes": ["The gradients are for atoms at rest. Vzz is the tensor's principal value of largest size. A coupling is the size of eQVzz/h, for the isotope's tabulated quadrupole moment Q (Stone, IAEA, INDC(NDS)-0833, 2021). A site's number counts its element's sites in the structure's order.", "Spin–orbit coupling is left out, which can move the gradients at and beside In. In our tests it moved some heavy elements' by next to nothing, and Bi's in Bi₂Se₃ by over half.", "At Zr1, Zr2, In and N, a coarser mesh of k-points may change the gradient by up to a quarter, or by 0.04 × 10²¹ V/m² where it is small."], "structure": {"cell": {"a": 3.377, "c": 13.547}, "sites": [["Zr", "2g", 0, 0, 0.3608], ["Zr", "2h", "1/3", "2/3", 0.1808], ["In", "1a", 0, 0, 0], ["As", "1d", "1/3", "2/3", 0.5], ["N", "2i", "2/3", "1/3", 0.2684]], "relaxed_in": "r²SCAN", "starting_structure": "a calculated one from the Open Quantum Materials Database"}, "values": {"sites": {"Zr1": {"Vzz_1e21_V_per_m2": -0.66, "asymmetry": 0.0, "isotope": "91Zr", "quadrupole_coupling_size_MHz": 2.81, "highest_NQR_line_MHz": 0.842}, "Zr2": {"Vzz_1e21_V_per_m2": 3.54, "asymmetry": 0.0, "isotope": "91Zr", "quadrupole_coupling_size_MHz": 15.1, "highest_NQR_line_MHz": 4.52}, "In": {"Vzz_1e21_V_per_m2": -26.0, "asymmetry": 0.0, "isotope": "115In", "quadrupole_coupling_size_MHz": 486, "highest_NQR_line_MHz": 80.9}, "As": {"Vzz_1e21_V_per_m2": -1.05, "asymmetry": 0.0, "Vzz_axis": "along c", "isotope": "75As", "quadrupole_coupling_size_MHz": 7.89, "highest_NQR_line_MHz": 3.94}, "N": {"Vzz_1e21_V_per_m2": -0.19, "asymmetry": 0.0, "isotope": "14N", "quadrupole_coupling_size_MHz": 0.094, "highest_NQR_line_MHz": 0.071}}}, "ground_state": {"method": "r²SCAN", "program": "dft", "energy_above_hull_meV_per_atom": 68, "magnetic_order": "none"}, "notes_on_the_results": {"notes": ["By Löwdin's projections, As's p orbital along the axis of Vzz holds 1.32 electrons, and the two across it 1.27 each on average. These counts move charge from anions to cations, so they compare only between sites with like neighbours, and to about 0.03 electron. In our tests an imbalance of under 0.2 electron followed the gradient poorly."]}, "run_times": {"this_property": ["r²SCAN single point with electric field gradients (8 atoms, 3,456 k-points): 16 s on 16 vCPUs (AMD EPYC).", "r²SCAN single point with electric field gradients (8 atoms, 1,805 k-points): 26 s on 4 vCPUs (AMD EPYC).", "r²SCAN single point (8 atoms, 900 k-points): 27 s on 4 vCPUs (AMD EPYC).", "Together these used 7.8 vCPU-minutes."]}}